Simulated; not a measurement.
{"formula": "Sr2CaZn", "space_group": "P4/mmm", "property": "Bader charges", "method": {"name": "r²SCAN, with Bader's analysis of the density", "program": "our DFT code", "known_error": "In our tests on over 100 crystals, our DFT code's and VASP's mean charges of an element differed by 0.01 e in the median, and by about 0.3 e at most, in perchlorates, where our DFT code's match a calculation with all the electrons."}, "notes": ["A Bader charge is not an oxidation state: in a salt it's usually smaller, and in an alloy it also counts how the atoms share the space.", "Our own script averages the atoms' charges, and gives any maximum of the density on a bond between two like atoms of a non-metal or metalloid to those atoms.", "Electrons between the atoms, as in an electride, count as an atom's unless the density has a maximum there."], "values": {"mean_charges_e": {"Sr": 1.08, "Ca": -0.47, "Zn": -1.7}, "mean_basin_volumes_Å3": {"Sr": 26.9, "Ca": 57.0, "Zn": 44.9}}, "structure": {"cell": {"a": 3.949, "c": 9.981}, "sites": [["Sr", "2g", 0, 0, 0.3125], ["Ca", "1c", 0.5, 0.5, 0], ["Zn", "1d", 0.5, 0.5, 0.5]], "relaxed_in": "r²SCAN", "starting_structure": "a calculated one from the Alexandria database"}, "ground_state": {"method": "r²SCAN", "program": "our DFT code", "energy_above_hull_meV_per_atom": 39, "magnetic_order": "none"}, "run_times": {"this_property": ["Our DFT code, r²SCAN single point with Bader charges (4 atoms, 1,352 k-points): 19 s on 4 vCPUs (AMD EPYC)."]}}